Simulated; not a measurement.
{"formula": "SrVF5", "space_group": "P2_1/c", "property": "altermagnetism and spin splitting", "method": {"name": "r²SCAN+U (U = 1 eV on V)", "program": "dft", "known_error": "Its classing of a given order agreed with a second analysis for all 137 antiferromagnets in our tests, so it is as sure as the calculated order and structure."}, "notes": ["These values belong to the calculated collinear order, which may well not be the real one, and another order would have others.", "The remaining notes are on the crystal's structure and ground state.", "In our tests on five chlorides and bromides, the gap in r²SCAN with a U was up to 1.5 eV too narrow. We have tested no fluoride, whose gap may be several eV too narrow.", "r²SCAN+U can choose the wrong magnetic order, or give one to a crystal that really has none."], "caution": "Some of these results are doubtful; see the notes after them.", "values": {"is_altermagnet": false, "largest_spin_moment_within_a_sphere_μB": 1.51, "best_other_order_less_best_altermagnet_meV_per_magnetic_atom": 0.0}, "structure": {"cell": {"a": 7.061, "b": 7.251, "c": 14.702, "beta": 94.73}, "sites": [["Sr", "4e", 0.001, 0.1576, 0.138], ["Sr", "4e", 0.3087, 0.1612, 0.4156], ["V", "4e", 0.1897, 0.6846, 0.1256], ["V", "4e", 0.4934, 0.6193, 0.3369], ["F", "4e", -0.0048, 0.0099, 0.6069], ["F", "4e", 0.0284, 0.6876, 0.7059], ["F", "4e", 0.0454, 0.6742, 0.5349], ["F", "4e", 0.3032, 0.5049, 0.4059], ["F", "4e", 0.3021, 0.5538, 0.2305], ["F", "4e", 0.3135, 0.1603, 0.2438], ["F", "4e", 0.3115, 0.1946, 0.0683], ["F", "4e", 0.3477, 0.5782, 0.0417], ["F", "4e", 0.3557, 0.6623, 0.8495], ["F", "4e", 0.4029, 0.6351, 0.6485]], "relaxed_in": "r²SCAN+U (U = 1 eV on V)", "starting_structure": "a measured one from the Crystallography Open Database"}, "ground_state": {"method": "r²SCAN+U", "program": "dft", "energy_above_hull_meV_per_atom": 0, "magnetic_order": "antiferromagnetic", "kind_of_order_is_decided_in_this_method": false}, "notes_on_the_results": {"notes": ["In the calculated order, spins are parallel out to 3.66 Å, and opposed in all of the V1–V2 pairs at 3.88 Å and in all of the V2–V2 pairs at 4.44 Å. An element's sites are numbered as they come in the structure. The real crystal's pattern can be another.", "It isn't an altermagnet, since an inversion takes one spin's atoms to the other's, which makes the two spins' bands the same at every k-point. Of the orders that were searched, the best altermagnet lies within 0.5 meV per V of it, which is too close to rank. That compares the best order of each sort on the structure and k-points of the search's rougher runs, and so leaves out what each gains by relaxing. The two oppose about the same shares of the near pairs of spins, so a list of orders by those shares may show them as one.", "The remaining notes are on the crystal's structure and ground state.", "The magnetic order is undecided, since the lowest states are too close to rank with confidence.", "The gap depends on the order: in r²SCAN+U and on the same k-points, another state, with a net moment of 1.0 μB per formula unit, has a gap that is 0.06 eV narrower."]}}